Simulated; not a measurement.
{"formula": "ScGeSi", "space_group": "Cmcm", "property": "optical response and colour of a metal", "method": {"name": "r²SCAN", "program": "dft", "known_error": "In our tests on 21 metals, its reflectance near 633 nm missed the measured one by 4 percentage points in the median, but by 19 to 28 in copper, TiN and AuAl₂, and in an earlier test by 38 in VN."}, "notes": ["The spectrum is that of independent particles, without local fields or spin–orbit coupling. The free electrons' damping isn't calculated, but taken as 0.1 eV. The transitions between bands are smeared by 0.1 eV, and their lifetimes, which would smooth peaks and dips, are left out.", "A reflectance is a flat surface's at normal incidence, and the colour is that of its mirror reflection in daylight. They and ε are means over polarisations. The film is free-standing and has that mean ε, and the sunlight is AM1.5G. The sphere is far smaller than the wavelength, and a value for a range is a mean over photon energy.", "The lowest plasmon is taken as the first energy at which ε₁ rises through zero with an ε₂ under 2, or under 5 if that zero is sharp. The strongest peak of energy loss can lie far higher. Over 8 eV ε₁ often grazes zero, so the plasmon can be many eV wide, and another zero could have counted. Its energy hasn't been tested against measurement."], "structure": {"cell": {"a": 3.84, "b": 14.855, "c": 3.72}, "sites": [["Sc", "4c", 0, 0.1008, 0.25], ["Ge", "4c", 0, 0.7483, 0.25], ["Si", "4c", 0, 0.4502, 0.25]], "relaxed_in": "r²SCAN", "starting_structure": "a calculated one from the Alexandria database"}, "values": {"unscreened_plasma_energy_of_free_electrons_eV": 5.63, "least_unscreened_plasma_energy_over_polarisations_eV": 4.39, "polarisation_of_plasmon_and_onset": "along c", "lowest_plasmon_eV": 16.77, "interband_onset_eV": null, "reflectance_percent": {"450 nm": 54, "550 nm": 53, "633 nm": 57, "650 nm": 58}, "permittivity_at_633_nm": {"ε1": -3.4, "ε2": 19}, "interband_ε2": {"0.5 eV": 59, "0.75 eV": 46, "1 eV": 34, "1.25 eV": 26, "1.5 eV": 26, "2 eV": 18, "3 eV": 16, "5 eV": 10}, "plasmonic_quality_−ε1/ε2_at_633_nm": 0.18, "colour_CIELAB": {"L*": 78, "a*": 3, "b*": 0, "C*": 3}, "sunlight_absorbed_by_an_opaque_piece_percent": 37, "daylight_through_a_10_nm_film_percent": 24, "width_of_hyperbolic_range_eV": 0.0, "absorption_of_a_small_sphere_in_water_um2_per_um3": {"400 to 700 nm": 15, "700 to 1350 nm": 4.9}, "mean_interband_ε2_from_800_to_2500_nm": 36}, "ground_state": {"method": "r²SCAN", "program": "dft", "energy_above_hull_meV_per_atom": 51, "magnetic_order": "none"}, "notes_on_the_results": {"notes": ["The free electrons' plasma energy is 5.63 eV (5.6 along a, 4.4 along b and 6.7 along c). The plasmon is given for light polarised along c, where the crystal conducts best. That polarisation's ε₁ first rises through zero at 3.35 eV, but with an ε₂ of 12 that is too damped to count as a plasmon. The lowest zero that is sharp, or has little loss, is the plasmon at 16.77 eV.", "For light polarised along c, the ε₂ of the transitions between bands is already over 1 at 0.3 eV, the lowest energy that is looked at, so no onset is given. A clear window, in which it stays under 1 just above the plasmon, is looked for only where the plasmon lies under 5 eV.", "At 633 nm, by axis, ε is −6.1 + 20i along a, 2.0 + 18i along b and −6.2 + 19i along c. Depending on the polarisation, it reflects 60% along a, 51% along b and 60% along c, a contrast of 9 points.", "The absorption of a small sphere of it in water has no strong, clear peak between 0.5 and 5 eV, but rises to 50 μm² per μm³ by 5 eV. The sphere's plasmon needs ε₁ near −3.5 and a small ε₂.", "From 1.82 eV to 2.68 eV, ε₁ is negative for one polarisation and positive for another, and that is the widest of several such stretches. But to count as hyperbolic it has to be larger in size than ε₂ in both, and no such range is 0.05 eV wide. Within that stretch it comes nearest at 2.16 eV, where ε is −3.5 + 17i along a, 3.4 + 19i along b and −5.6 + 17i along c."]}, "run_times": {"this_property": ["r²SCAN single point with independent-particle optics (6 atoms, 512 k-points, 256-point k-mesh for the optics, 72 bands, k·p interpolation between the k-points): 52 s on 4 vCPUs (AMD EPYC)."]}}